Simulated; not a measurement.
{"material": "Ru₂B₃ on 4H-SiC(000-1)", "family": "contacts to silicon carbide", "design": {"semiconductor": "4H-SiC", "face": "(000-1)", "contact": "Ru2B3"}, "name": "Ru₂B₃ on 4H-SiC(000-1)", "semiconductor": "4H-SiC", "semiconductor_face": "(000-1)", "contact": "Ru2B3", "contact_structure": "relaxed from COD 1510952", "contact_space_group": "P6_3/mmc", "spin": "none, so any magnetic order is left out", "terminating_element": null, "segregated_element": null, "method": "Periodic cells of alternating semiconductor and contact, each with two interfaces and its own orientation of the contact, which takes the strain. The learned potential PET-MAD chose each cell's endings and arrangement. Our DFT code then relaxed all but the semiconductor's middle in r²SCAN (PAW, 480 eV). A barrier joins r²SCAN's Fermi level to the bulk's HSE06 band edges through the electrostatic potential in that middle, with spin–orbit coupling in the valence edge. It is the named face's, and the interface energy is the mean of that face's and the opposite one's. The interface energy is against the bulk semiconductor and the strained contact, whose strain energy is the learned potential's, at the chemical potentials given, which are in the middle of any range that is left free, and against the pure element for any added atoms. That with no reservoir has each cell at the potentials that favour it least, of those that the two crystals allow. A relaxation has settled once its forces are under 0.12 eV/Å and the next step promises under 0.03 eV, or once they are under 0.35 eV/Å and two steps have gained under 0.03 eV.", "check_against_measurements": {"summary": "This method failed its comparison with measurements on such contacts. Against 8 published barriers of cleanly laid or reacted contacts on bare 6H-SiC, it was 0.39 eV off (root mean square), and 0.18 eV too high on average. Seven more, on oxygen-covered 3C-SiC, were 0.71 eV too low. Over all 15, the difference between two contacts was 0.51 eV off, which is worse than the 0.41 eV of predicting none, and had the right sign in only 12 of 23 pairs that differ by 0.2 eV or more. Most compounds, and interface energies, are unchecked. The calculated gaps are 0.11 to 0.14 eV under the measured ones in Hara's thesis (Kyoto University). So these values are this method's, and aren't known to be a real contact's.", "properties": {}}, "notes": ["with one cell, the barrier is that of the arrangement found, and another search could give a different one", "on this polar face the barrier is rough, as the potential's slope in the semiconductor's middle is followed in a straight line to the face", "every interface is clean and at 0 K; the search lets the outer 3 to 4 Å of each crystal mix, which for a reactive metal can take up most or all of the contact, as that may be only 11 Å thick", "the search is short and can miss the lowest arrangement, and the barriers have no image lowering or band bending", "the k-mesh is shifted to leave out the zone's centre, so states at a band's very edge aren't sampled; a negative barrier means that the Fermi level lies in the band, and its size is rough", "VASP supplied the band edges' small steps from the k-mesh to the true extrema, and the spin–orbit shift", "the search could add or remove outer atoms, so the element that meets the contact needn't be the one that usually ends this face"], "electron_barrier_eV": 1.09, "hole_barrier_eV": 2.05, "hse06_band_gap_eV": 3.14, "interface_energy_J_per_m2": 1.0, "interface_energy_with_no_reservoir_J_per_m2": 1.79, "values_are": "means over the cells", "cells_without_a_result": 0, "barrier_standard_error_eV": 0.27, "barrier_standard_error_is": "from the 0.27 eV by which such a contact's cells usually scatter", "chemical_potentials_against_the_elements_eV": {"Si": -0.36, "C": -0.36, "Ru": -0.45, "B": -0.3}, "cells": [{"contact_face": "(0001)", "contact_strains_percent": [5.7, 5.7], "area_angstrom2": 24.6, "formula": "C24B18Ru15Si27", "electron_barrier_eV": 1.09, "hole_barrier_eV": 2.05, "interface_energy_J_per_m2": 1.0, "rough_electron_barrier_at_the_opposite_face_eV": -0.12, "k_mesh": [6, 6, 1], "largest_force_eV_per_angstrom": 0.078, "relaxation_settled": true, "thickest_mixed_layer_angstrom": 0.0, "contact_atoms": 33, "contact_atoms_over_3.6_angstrom_from_the_semiconductors": 21, "structure_from_the_learned_potential": {"lattice_angstrom": [[4.614, 2.664, 0.0], [-4.614, 2.664, 0.0], [-3.075, -0.009, 36.046]], "species": ["B", "B", "B", "B", "B", "B", "Ru", "Ru", "Ru", "Si", "Si", "Si", "C", "C", "C", "Si", "Si", "Si", "C", "C", "C", "Si", "Si", "Si", "C", "C", "C", "Si", "Si", "Si", "C", "C", "C", "Si", "Si", "Si", "C", "C", "C", "Si", "Si", "Si", "C", "C", "C", "Si", "Si", "Si", "C", "C", "C", "Si", "Si", "Si", "C", "C", "C", "Si", "Si", "Si", "Ru", "Ru", "Ru", "B", "B", "B", "Ru", "Ru", "Ru", "B", "B", "B", "B", "B", "B", "Ru", "Ru", "Ru", "B", "B", "B", "Ru", "Ru", "Ru"], "cartesian_positions_angstrom": [[-0.002, 3.556, -14.346], [3.074, 3.556, -14.346], [-3.078, 3.556, -14.346], [-1.54, 2.67, -13.573], [-0.002, 5.333, -13.573], [1.536, 2.67, -13.573], [-0.001, 3.557, -12.242], [-3.077, 3.557, -12.242], [3.074, 3.557, -12.242], [1.537, 2.666, -10.384], [-1.539, 2.666, -10.384], [-4.615, 2.666, -10.384], [-3.078, 3.553, -9.764], [-0.002, 3.553, -9.765], [-1.54, 0.889, -9.765], [-3.073, 3.552, -7.86], [0.002, 3.552, -7.86], [3.078, 3.553, -7.861], [1.54, 4.44, -7.261], [-1.536, 4.44, -7.261], [0.002, 1.776, -7.261], [0.003, 1.776, -5.348], [1.541, 4.44, -5.349], [-1.535, 4.439, -5.348], [1.54, 0.888, -4.73], [-1.535, 0.887, -4.73], [0.003, 3.552, -4.73], [1.538, 0.888, -2.832], [-1.538, 0.888, -2.832], [0.0, 3.552, -2.832], [-1.538, 2.664, -2.209], [0.0, 0.0, -2.209], [1.538, 2.664, -2.209], [-1.538, 2.664, -0.315], [0.0, 0.0, -0.315], [1.538, 2.664, -0.315], [1.538, 0.888, 0.315], [-1.538, 0.888, 0.315], [0.0, 3.552, 0.315], [1.538, 0.888, 2.203], [-1.538, 0.888, 2.203], [0.0, 3.552, 2.203], [0.0, 1.776, 2.826], [1.538, 4.44, 2.826], [-1.538, 4.44, 2.826], [0.0, 1.776, 4.714], [1.538, 4.439, 4.714], [-1.538, 4.44, 4.714], [1.538, 0.887, 5.357], [-1.538, 0.888, 5.357], [-0.0, 3.551, 5.357], [1.538, 0.886, 7.234], [-0.0, 3.549, 7.234], [-1.538, 0.885, 7.234], [-1.538, 2.661, 7.868], [-0.0, -0.002, 7.868], [1.538, 2.661, 7.869], [1.539, 2.664, 9.737], [-1.537, 2.664, 9.737], [0.001, 0.0, 9.737], [0.001, 3.549, 11.31], [-1.537, 0.885, 11.31], [-3.074, 3.549, 11.31], [1.538, 2.661, 12.691], [-1.538, 2.661, 12.691], [-4.614, 2.661, 12.691], [-3.079, 3.546, 14.079], [-0.003, 3.546, 14.079], [3.073, 3.546, 14.079], [-0.002, 5.322, 15.441], [1.535, 2.658, 15.441], [-1.54, 2.658, 15.441], [3.073, 3.545, 16.221], [-0.003, 3.545, 16.221], [-3.078, 3.545, 16.221], [-0.003, 5.32, 17.584], [1.535, 2.656, 17.584], [-1.541, 2.656, 17.584], [-1.539, 0.883, 18.959], [-0.002, 3.546, 18.959], [-3.077, 3.546, 18.959], [-0.001, 5.321, 20.348], [1.537, 2.657, 20.348], [-1.539, 2.657, 20.348]]}, "structure_relaxed_in_r2scan": {"lattice_angstrom": [[4.614, 2.664, 0.0], [-4.614, 2.664, 0.0], [-3.076, -0.001, 35.912]], "species": ["B", "B", "B", "B", "B", "B", "Ru", "Ru", "Ru", "Si", "Si", "Si", "C", "C", "C", "Si", "Si", "Si", "C", "C", "C", "Si", "Si", "Si", "C", "C", "C", "Si", "Si", "Si", "C", "C", "C", "Si", "Si", "Si", "C", "C", "C", "Si", "Si", "Si", "C", "C", "C", "Si", "Si", "Si", "C", "C", "C", "Si", "Si", "Si", "C", "C", "C", "Si", "Si", "Si", "Ru", "Ru", "Ru", "B", "B", "B", "Ru", "Ru", "Ru", "B", "B", "B", "B", "B", "B", "Ru", "Ru", "Ru", "B", "B", "B", "Ru", "Ru", "Ru"], "cartesian_positions_angstrom": [[-0.001, 3.552, -14.278], [3.075, 3.552, -14.278], [-3.076, 3.552, -14.278], [-1.538, 2.665, -13.477], [-0.0, 5.329, -13.477], [1.537, 2.665, -13.477], [-0.0, 3.55, -12.118], [-3.076, 3.55, -12.118], [3.076, 3.55, -12.118], [1.538, 2.665, -10.391], [-1.538, 2.665, -10.391], [-4.614, 2.665, -10.391], [-3.076, 3.553, -9.752], [-0.0, 3.553, -9.752], [-1.538, 0.89, -9.752], [-3.076, 3.553, -7.876], [-0.0, 3.553, -7.876], [3.075, 3.553, -7.876], [1.538, 4.441, -7.262], [-1.538, 4.441, -7.262], [-0.0, 1.777, -7.262], [-0.0, 1.777, -5.355], [1.538, 4.44, -5.355], [-1.538, 4.44, -5.355], [1.538, 0.889, -4.731], [-1.538, 0.889, -4.731], [0.0, 3.552, -4.731], [1.538, 0.888, -2.832], [-1.538, 0.888, -2.832], [0.0, 3.552, -2.832], [-1.538, 2.664, -2.209], [0.0, 0.0, -2.209], [1.538, 2.664, -2.209], [-1.538, 2.664, -0.315], [0.0, 0.0, -0.315], [1.538, 2.664, -0.315], [1.538, 0.888, 0.315], [-1.538, 0.888, 0.315], [0.0, 3.552, 0.315], [1.538, 0.888, 2.203], [-1.538, 0.888, 2.203], [0.0, 3.552, 2.203], [0.0, 1.776, 2.826], [1.538, 4.44, 2.826], [-1.538, 4.44, 2.826], [-0.0, 1.776, 4.726], [1.538, 4.439, 4.726], [-1.538, 4.439, 4.726], [1.538, 0.888, 5.354], [-1.538, 0.888, 5.354], [-0.0, 3.551, 5.354], [1.537, 0.887, 7.249], [-0.0, 3.551, 7.249], [-1.538, 0.887, 7.249], [-1.538, 2.663, 7.864], [-0.001, -0.001, 7.864], [1.537, 2.662, 7.863], [1.537, 2.663, 9.75], [-1.539, 2.663, 9.75], [-0.001, -0.001, 9.75], [-0.001, 3.551, 11.304], [-1.539, 0.888, 11.304], [-3.077, 3.551, 11.304], [1.537, 2.664, 12.675], [-1.539, 2.664, 12.675], [-4.615, 2.664, 12.675], [-3.077, 3.55, 14.059], [-0.001, 3.55, 14.059], [3.075, 3.55, 14.059], [-0.001, 5.324, 15.398], [1.537, 2.661, 15.398], [-1.539, 2.661, 15.398], [3.075, 3.548, 16.214], [-0.001, 3.548, 16.214], [-3.077, 3.548, 16.214], [-0.001, 5.323, 17.557], [1.537, 2.66, 17.557], [-1.539, 2.66, 17.557], [-1.539, 0.882, 18.926], [-0.001, 3.546, 18.926], [-3.077, 3.546, 18.926], [-0.001, 5.326, 20.316], [1.537, 2.662, 20.316], [-1.539, 2.662, 20.316]]}}], "notes_on_the_results": {"notes": ["the search could add or remove atoms at the chemical potentials given, as if from a reservoir, and the interface energy includes what that gained; had the two crystals been their only source, with pure elements left over, the same cells would give 1.79 J/m², or less if those elements reacted in turn"]}, "run_times": ["structure search with the learned potential PET-MAD, 3 runs (84 to 236 atoms): 730 to 2,013 s each on 16 vCPUs (AMD EPYC).", "r²SCAN relaxation in our DFT code (84 atoms): 86 s on 16 vCPUs (AMD EPYC).", "r²SCAN single point in our DFT code (84 atoms): 122 s on 16 vCPUs (AMD EPYC)."]}